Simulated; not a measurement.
{"formula": "YRhIr", "space_group": "Imma", "property": "plasma frequency and Fermi velocity", "method": {"name": "r²SCAN", "program": "The DFT code and BoltzTraP2 26.3.1", "known_error": "In our tests on 28 metals, its plasma frequencies missed the measured ones by 13% in the median and were mostly too high, most of all in the magnets Fe and FeSn, at 1.7 and 2.6 times the measured."}, "notes": ["BoltzTraP2 interpolated the bands from 729 irreducible k-points. The sums over the Fermi surface are at 300 K, without spin–orbit coupling. The plasma frequency is Drude's, unscreened. All electrons are taken to have one mean free path λ, which isn't calculated. Correlations that make electrons heavier are left out."], "structure": {"cell": {"a": 5.313, "b": 5.303, "c": 7.538}, "sites": [["Y", "4e", 0, 0.25, 0.6239], ["Rh", "4a", 0, 0, 0], ["Ir", "4c", 0.25, 0.25, 0.25]], "relaxed_in": "r²SCAN", "starting_structure": "a calculated one from the Alexandria database"}, "values": {"plasma_frequency_eV": 2.97, "rms_fermi_velocity_1e5_m_per_s": 3.52, "resistivity_times_mean_free_path_1e-16_ohm_m2": 21.0, "lowest_plasma_frequency_eV": 2.9, "highest_plasma_frequency_eV": 3.04, "resistivity_times_mean_free_path_along_best_axis_1e-16_ohm_m2": 19.9, "resistivity_times_mean_free_path_along_worst_axis_1e-16_ohm_m2": 22.1}, "ground_state": {"method": "r²SCAN", "program": "dft", "energy_above_hull_meV_per_atom": 0, "magnetic_order": "none"}, "notes_on_the_results": {"notes": ["The plasma frequency is 3.04 eV along a, 2.97 along c and 2.90 along b, with a root mean square of 2.97. On their own k-mesh, these sums have 0.48 states per eV and atom at the Fermi level.", "The resistivity times λ is 19.9 × 10⁻¹⁶ Ω m² along a, 21.1 along c and 22.1 along b, with a harmonic mean of 21.0."]}, "run_times": {"this_property": ["r²SCAN single point with band energies (6 atoms, 432 k-points, bands at 125 k-points): 13 s on 4 vCPUs (AMD EPYC).", "r²SCAN single point with band energies, 4 runs (6 atoms, 432 k-points): from 7 s (bands at 298 k-points) to 13 s (bands at 729 k-points) on 16 vCPUs (AMD EPYC), summing to 39 s.", "BoltzTraP2, band interpolation and Boltzmann transport, 3 runs (6 atoms, 5 bands): from 5 s (125 irreducible k-points) to 7 s (729 irreducible k-points) on 4 vCPUs (Intel Xeon), summing to 17 s.", "Together these used 12 vCPU-minutes."]}}